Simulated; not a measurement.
{"formula": "NiPuCl6", "space_group": "C2/m", "property": "refractive index and optical absorption", "method": {"name": "r²SCAN+U+rVV10 by independent particles, moved to HSE06's gap, without excitons, local fields, phonons or spin–orbit coupling", "program": "dft", "known_error": "We have no test on magnets, and in our tests on 54 other crystals with direct gaps over 1.2 eV, it missed the refractive index measured below the gap by 3% on average."}, "notes": ["Spin–orbit coupling, which is left out, splits a partly filled f shell, and may change the gap and this spectrum markedly.", "The onsets share the error of HSE06's gap. We have no test on such magnets, and in our tests on four magnetic dioxides of actinides HSE06 missed the measured gap by 0.3 eV on average.", "The remaining notes are on the crystal's structure and ground state.", "A partly filled 5f shell has several states in r²SCAN, and a calculation can end in one that is up to 0.1 eV per atom above the lowest, with another gap and another ranking of the magnetic orders.", "r²SCAN puts the filled 5f levels of plutonium too high and the empty ones too low, so the real gap may be much wider than r²SCAN's, as it was by 1.5 to 2 eV in our tests of three dioxides.", "r²SCAN+U+rVV10 can choose the wrong magnetic order, or give one to a crystal that really has none."], "caution": "The crystal's structure or ground state is in some doubt; see the notes after the results.", "values": {"refractive_index_at_long_wavelengths": 1.97, "electronic_permittivity": 3.87, "refractive_index_at_589_nm": 2.06, "refractive_index_at_589_nm_by_polarisation": {"along b": 1.93, "at 39° from c": 2.07, "at 22° from a": 2.15}, "birefringence_at_long_wavelengths": 0.154, "birefringence_at_589_nm": 0.222, "abbe_number": null, "onset_of_direct_absorption_at_1_per_μm_eV": 2.54, "onset_above_band_gap_eV": 0.04, "onset_of_direct_absorption_at_10_per_μm_eV": 3.3, "direct_absorption_at_589_nm_per_μm": 0, "efficiency_of_an_ideal_solar_cell_0.5_μm_thick_by_direct_absorption_percent": 9.4}, "structure": {"cell": {"a": 6.253, "b": 10.775, "c": 6.211, "beta": 107.36}, "sites": [["Ni", "2a", 0, 0, 0], ["Pu", "2d", 0, 0.5, 0.5], ["Cl", "4i", 0.2475, 0, 0.761], ["Cl", "8j", 0.2261, 0.1571, 0.2343]], "relaxed_in": "r²SCAN+U+rVV10 (U = 2.4 eV on Ni)", "starting_structure": "a calculated one from the Alexandria database"}, "ground_state": {"method": "r²SCAN+U+rVV10", "program": "dft", "energy_above_hull_meV_per_atom": 66, "magnetic_order": "antiferromagnetic"}, "notes_on_the_results": {"notes": ["Every transition is moved up by 1.34 eV, which makes the least direct gap 2.50 eV, as in HSE06. That is also its band gap.", "The transition across r²SCAN+U+rVV10's least direct gap is forbidden or nearly so: its Kane energy 2|p|²/m is under 0.01 eV. No transition at that point up to 3.0 eV higher has a mean Kane energy of 1 eV.", "Some polarisation reaches 1 per μm at 2.51 eV, and at 3.04 eV all of them do, a spread of 0.53 eV. The first polarisation lies along a and the last along b, 90° apart. In between, the strongest absorption falls back to 0.33 per μm, at 2.75 eV.", "Up to 9 eV, the mean ε₂, smoothed by 0.1 eV, has 5 peaks, of which the lowest in energy and the most prominent are 1.7 at 3.4 eV, 2.4 at 4.5 eV, 3.3 at 7.0 eV and 2.9 at 8.4 eV.", "The mean index rises by 0.1289 from 656 to 486 nm, for an Abbe number of 8.2, which doesn't count, since the crystal absorbs at or near those wavelengths.", "Sunlight (AM1.5G) offers 6.3 mA/cm² above the band gap of 2.50 eV, of which a film 500 nm thick on a mirror, with no reflection at its front, absorbs 4.7. With only the radiative loss of a perfect absorber with that gap, a film's efficiency would be 9.4%. That is as uncertain as the absorption near the edge.", "The shift exceeds the gap that it corrects, so the strength of the absorption near the edge is uncertain. Where that absorption is strong, the index is uncertain too, even at long wavelengths. In a magnet one shift for all transitions is crude, and those within an ion's own shell, which colour many such crystals, are missing. Its magnetic order, with its orbitals, has less symmetry than the given structure, and so adds to any difference between polarisations. Domains, or warmth, would average that part out. Local fields would lower the index and the absorption most for light polarised perpendicular to its layers. In our tests on four layered semiconductors, that index less the one within the layers was 0.2 to 0.6 too high, so a large birefringence may be half the real one, and a small one many times too small or of the wrong sign. With Pu, spin–orbit coupling could lower the edge by anything from almost nothing to about 1.2 eV, and no value from this spectrum is corrected for that. If p, d or f levels of Pu form a band edge, spin–orbit coupling mixes them, which can brighten a weak or forbidden transition, though not one that parity forbids, and can shrink the spread between polarisations. r²SCAN+U+rVV10 misplaces the f levels of Pu, so the transitions from or to them are unreliable.", "The remaining notes are on the crystal's structure and ground state.", "The ground state's moments on plutonium are the spins alone, without the orbital moments that spin–orbit coupling brings. The real moments on plutonium, and their order, may be quite different, or they may vanish."]}, "run_times": {"this_property": ["HSE06 single point with band energies, with its SCF unconverged (16 atoms, 24 k-points, bands at 3 k-points, spin-polarised): 2.1 min on 16 vCPUs (Intel Xeon).", "HSE06 single point with band energies, 2 runs (16 atoms, 24 k-points, bands at 3 k-points, spin-polarised): 17 to 18 min each on 16 vCPUs (Intel Xeon).", "PBEsol+U single point, 2 runs (16 atoms, 9 k-points, spin-polarised): 49 to 68 s each on 4 vCPUs (Intel Xeon).", "PBEsol+U search for the lowest filling of the orbitals (16 atoms, 9 k-points, spin-polarised, light settings): 4.1 min on 4 vCPUs (Intel Xeon).", "r²SCAN+U+rVV10 single point with independent-particle optics, 2 runs (16 atoms, 32 k-points, spin-polarised): 98 s (1 k-point for the optics, 59 empty bands) and 15 min (107 empty bands, k·p interpolation between the k-points) on 16 vCPUs (Intel Xeon).", "Together these used 15 vCPU-hours."]}}